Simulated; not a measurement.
{"formula": "Pb2O3", "space_group": "P2_1/c", "property": "core-level shift in X-ray photoemission", "of": {"line": "Pb 4f", "reference": "lead, in space group 225"}, "method": {"name": "r²SCAN without spin–orbit coupling, with a core electron taken out of one atom in a supercell of 40 atoms, and the valence electrons relaxed (ΔSCF). Our own script subtracts the reference crystal's result", "program": "VASP 6.6.1, with our DFT code and pydefect 0.10.1 for a charged supercell's images", "known_error": "In our tests on 16 lines of oxides with a gap, 11 shifts were 0.4 to 1.5 eV above the measured ones, by 1.1 on average, and the others, which were Ti's and those of the narrow-gap Bi₂O₂Se, were up to 0.8 below them."}, "notes": ["The hole leaves the supercell charged. The screening part includes a correction of +0.37 eV for its periodic images, with the electrons' permittivity of 6.4 to 6.7 that our DFT code gives in r²SCAN.", "Counted from the valence band's top, as the known error's measurements of such crystals are too, a shift tells as much of that top as of the atom's charge. Counted from the Fermi level, as most spectra are, the line would lie higher by up to that top's real distance from the conduction band. The top is r²SCAN's, whose error differs between kinds of state, so a small shift between two crystals with unlike tops may be the functional's.", "The sites of Pb are numbered as the structure lists them, and a value without a site is the mean over its atoms.", "A positive shift is a higher binding energy than the reference's. The initial-state part is from the level's depth in the ground state, and the screening part is positive where the hole is screened less well than in the reference. Satellites, vibrations and surfaces are left out.", "The level's depth is from the crystal's own cell, and the screening part from two runs of the supercell with the same settings, with the hole and without. There the hole's atom is a species of its own, and the others may have softer PAW files.", "The reference was calculated at its measured structure.", "The remaining notes are on the crystal's structure and ground state.", "The gap in r²SCAN is typically 20 to 30% too narrow, by our tests."], "caution": "The crystal's structure or ground state is in some doubt; see the notes after the results.", "values": {"binding_energy_from_the_valence_band_top_eV": 136.29, "binding_energy_shift_eV": -0.61, "initial_state_part_eV": -1.86, "screening_part_eV": 1.24, "binding_energy_from_the_valence_band_top_by_site_eV": {"Pb1": 136.18, "Pb2": 136.39}, "binding_energy_shift_by_site_eV": {"Pb1": -0.72, "Pb2": -0.51}, "initial_state_part_by_site_eV": {"Pb1": -1.82, "Pb2": -1.9}, "screening_part_by_site_eV": {"Pb1": 1.1, "Pb2": 1.39}, "counted_from": "the valence band's top", "reference_counted_from": "the Fermi level"}, "structure": {"cell": {"a": 7.601, "b": 5.673, "c": 7.879, "beta": 113.02}, "sites": [["Pb", "4e", 0.0871, 0.2457, 0.1165], ["Pb", "4e", 0.3876, 0.7423, 0.8499], ["O", "4e", 0.0629, 0.0697, 0.3584], ["O", "4e", 0.1907, 0.5899, 0.551], ["O", "4e", 0.3677, 0.1272, 0.7621]], "relaxed_in": "r²SCAN", "starting_structure": "a calculated one from the Materials Project"}, "ground_state": {"method": "r²SCAN", "program": "our DFT code", "energy_above_hull_meV_per_atom": 9, "magnetic_order": "none"}, "notes_on_the_results": {"notes": ["The remaining notes are on the crystal's structure and ground state.", "Learned potentials relaxed some other structures of this formula and put them higher, and DFT didn't calculate them, so one may still be lower."]}, "run_times": {"this_property": ["Our DFT code, r²SCAN DFPT permittivity and Born charges with their ground state (20 atoms, 60 k-points, further k-points of its own for the field's response): 40 s on 16 vCPUs (AMD EPYC).", "pydefect, image-charge correction: 2 s on 4 vCPUs (AMD EPYC).", "Its runs, timed or not, include those on its reference."]}}